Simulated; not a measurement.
{"formula": "YCr2Fe10", "space_group": "Immm", "property": "relaxed structure and formation energy", "method": {"name": "r²SCAN", "program": "dft", "known_error": "On magnetic metals in our tests, it missed measured formation enthalpies by 0.08 eV per atom and volumes by 2% on average. Its competing phases and elements may have used any of our builds. Put on one zero, their energies agreed within 0.13 meV per atom in nine of ten, but about one magnetic run in fifty ended in another state."}, "notes": ["A learned potential took the relaxation's first steps, and DFT finished it. No distortion of lower symmetry was looked for, except any that an order of spins or orbitals brings, so the crystal may be unstable against one.", "The hull is built from a list of measured and predicted phases of these elements, in the same method. Most of those were relaxed by a learned potential and then loosely by DFT, which in a few left the potential's cell as it was.", "In our tests the cohesive energies of 22 transition metals missed by 0.4 eV per atom on average, and a compound carries its elements' errors in proportion.", "The states at the Fermi level are averaged over about 0.1 eV.", "A label such as Fe1 counts that element's sites, in the structure's order.", "Our list of phases has no other structure of this formula, so none was compared.", "r²SCAN puts the magnetic metals Cr, Fe and Co too low in energy beside many of their compounds, so one that has been made can seem unstable, most of all where that element is among its competing phases. In our tests, the formation energies of CoSb, Co₂P, Zr₂Co, HfCo₂, FeGe, FeSi and Cr₃Si lay about 0.1 to 0.2 eV per atom above measured ones, but those of Pt's alloys with Cr or Fe (CrPt₃, FePt, FePt₃ and Fe₃Pt) lay about as far below.", "r²SCAN can give a metal moments that are too large, or that the real one lacks, and can choose the wrong order."], "caution": "Some of these results are doubtful; see the notes after them.", "structure": {"cell": {"a": 4.821, "b": 8.473, "c": 8.472}, "sites": [["Y", "2a", 0, 0, 0], ["Cr", "4i", 0, 0, 0.369], ["Fe", "4g", 0, 0.3555, 0], ["Fe", "4h", 0, 0.2936, 0.5], ["Fe", "4j", 0.5, 0, 0.2312], ["Fe", "8k", 0.25, 0.25, 0.25]], "relaxed_in": "r²SCAN", "before_relaxation": {"source": "a calculated one from the Materials Project", "space_group": "Immm", "cell": {"a": 4.683, "b": 8.386, "c": 8.447}, "sites": [["Y", "2a", 0, 0, 0], ["Cr", "4i", 0, 0, 0.3684], ["Fe", "4g", 0, 0.3595, 0], ["Fe", "4h", 0, 0.2741, 0.5], ["Fe", "4j", 0.5, 0, 0.2283], ["Fe", "8k", 0.25, 0.25, 0.25]]}}, "values": {"formation_energy_eV_per_atom": 0.098, "energy_above_hull_meV_per_atom": 104, "cohesive_energy_eV_per_atom": 4.34, "band_gap_eV": 0.0, "states_at_fermi_level_per_eV_per_atom": 0.51, "unenhanced_sommerfeld_coefficient_mJ_per_K2_per_mol_of_atoms": 1.2, "density_g_per_cm3": 7.21, "volume_Å3_per_atom": 13.31, "magnetic_order": "ferrimagnetic", "kind_of_order_is_decided_in_this_method": true, "net_moment_μB_per_formula_unit": 23.62, "dimensions_of_bonding": 3, "is_polar": false, "nearest_neighbours_Å": {"Cr–Cr": 2.22, "Fe–Fe": 2.41, "Y–Fe": 2.98}, "neighbours": {"Y": "18 Fe at 2.98 to 3.23 Å and 2 Cr at 3.13 Å", "Cr": "1 Cr at 2.22 Å, 12 Fe at 2.64 to 2.92 Å and 1 Y at 3.13 Å", "Fe1": "9 Fe at 2.45 to 2.72 Å, 4 Cr at 2.92 Å and 1 Y at 3.01 Å", "Fe2": "8 Fe (4 at 2.46, 2 at 2.63 and 2 at 2.72 Å), 2 Cr at 2.72 Å and 2 Y at 2.98 Å [distorted icosahedron]", "Fe3": "8 Fe (4 at 2.44, 2 at 2.59 and 2 at 2.63 Å), 2 Cr at 2.68 Å and 2 Y at 3.11 Å [distorted icosahedron]", "Fe4": "8 Fe at 2.41 to 2.60 Å, 2 Cr at 2.64 Å and 2 Y at 3.23 Å [icosahedron]"}, "lowest_mixture_of_other_formulas": [{"formula": "Fe", "share_of_atoms": 0.474}, {"formula": "Y6Fe23", "space_group": "Fm-3m", "share_of_atoms": 0.372, "formation_energy_eV_per_atom": -0.017, "structure_is_from": "the Materials Project"}, {"formula": "Cr", "share_of_atoms": 0.154}], "energy_above_that_mixture_meV_per_atom": 104}, "measured": ["Measured on YFe10Cr2 (ThMn12 type, I4/mmm): saturation moment per atom 1.31 μB (average per 3d transition metal atom).", "Measured on YFe10Cr2 (ThMn12 type, I4/mmm): saturation moment per atom 1.15 μB (293 K)."], "notes_on_the_results": {"notes": ["The formation energy is relative to hcp Y (ferromagnetic in r²SCAN, unlike the real metal; the moments lower that metal by about 40 meV per Y atom), antiferromagnetic bcc Cr and ferromagnetic bcc Fe.", "In its magnetic order, a distortion shifts atoms by up to 0.05 Å, which is averaged out in the structure that is given."]}, "run_times": {"relaxation_and_ground_state": ["r²SCAN single point, 2 runs (13 atoms, spin-polarised): 55 s (75 k-points) and 97 s (180 k-points, light settings) on 4 vCPUs (AMD EPYC).", "r²SCAN relaxation, 5 runs (13 atoms, spin-polarised): from 38 s (256 k-points, 9 steps) to 93 s (256 k-points, 11 steps) on 16 vCPUs (AMD EPYC), summing to 4.5 min.", "r²SCAN single point, 39 runs (13 atoms, 180 k-points, light settings): from 16 s to 1.8 min (spin-polarised) on 4 vCPUs, summing to 30 min.", "r²SCAN single point, 49 runs (spin-polarised): from 6 s to 1.9 min (both of those: 13 atoms, 180 k-points, light settings) on 16 vCPUs, summing to 21 min.", "r²SCAN single point with band energies (13 atoms, 500 k-points, bands at 233 k-points, spin-polarised): 61 s on 16 vCPUs (AMD EPYC).", "Together these used 9.3 vCPU-hours."]}}